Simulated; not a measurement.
{"formula": "Sc3CSe2", "space_group": "Immm", "property": "electric field gradients and quadrupole couplings", "method": {"name": "r²SCAN", "program": "dft", "known_error": "In our tests on 74 crystals, 83 quadrupole couplings of various elements lay typically 10% from the measured ones, and within 25% four times in five, though small ones can be far off."}, "notes": ["The gradients are for atoms at rest. Vzz is the tensor's principal value of largest size. A coupling is the size of eQVzz/h, for the isotope's tabulated quadrupole moment Q (Stone, IAEA, INDC(NDS)-0833, 2021). A site's number counts its element's sites in the structure's order."], "caution": "Some of these results are doubtful; see the notes after them.", "values": {"sites": {"Sc1": {"Vzz_1e21_V_per_m2": -2.02, "asymmetry": 0.4, "Vzz_axis": "along b (towards a neighbouring C)", "isotope": "45Sc", "quadrupole_coupling_size_MHz": 10.7, "highest_NQR_line_MHz": 2.27}, "Sc2": {"Vzz_1e21_V_per_m2": -1.57, "asymmetry": 0.5, "Vzz_axis": "along a", "isotope": "45Sc", "quadrupole_coupling_size_MHz": 8.37, "highest_NQR_line_MHz": 1.75}, "C": {"Vzz_1e21_V_per_m2": 1.82, "asymmetry": 0.05}, "Se": {"Vzz_1e21_V_per_m2": 5.1, "asymmetry": 0.0}}}, "structure": {"cell": {"a": 3.554, "b": 5.204, "c": 11.532}, "sites": [["Sc", "2a", 0, 0, 0], ["Sc", "4i", 0, 0, 0.3709], ["C", "2d", 0.5, 0, 0.5], ["Se", "4j", 0.5, 0, 0.1749]], "relaxed_in": "r²SCAN", "starting_structure": "a calculated one from the Alexandria database"}, "ground_state": {"method": "r²SCAN", "program": "dft", "energy_above_hull_meV_per_atom": 46, "magnetic_order": "none"}, "notes_on_the_results": {"notes": ["At C and Se, a coarser mesh of k-points may change the gradient by up to a quarter, or by 0.04 × 10²¹ V/m² where it is small.", "The remaining notes are on the crystal's structure and ground state.", "Another structure of this formula, one built by analogy with a form of Sc₃PSe₂, in space group C2/m, lies 46 meV per atom below the crystal."]}, "run_times": {"this_property": ["r²SCAN single point with electric field gradients (6 atoms, 3,840 k-points): 17 s on 16 vCPUs (Intel Xeon).", "r²SCAN single point with electric field gradients (6 atoms, 1,728 k-points): 35 s on 4 vCPUs (Intel Xeon).", "Together these used 6.9 vCPU-minutes."]}}